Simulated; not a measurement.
{"formula": "Cu2CdO4", "space_group": "I4_1/amd", "property": "band gap", "method": {"name": "HSE06, without phonons or spin–orbit coupling, but for the values that name the coupling", "program": "dft", "known_error": "In our one test on a compound with trivalent Cu, Ag or Au, the mixed-valent AgO, HSE06's gap was a few tenths of an eV narrower than the measured one, though it often overstates other metals' gaps between d levels."}, "notes": ["If this gap lies between the filled and the empty d levels of Cu, HSE06 may overstate it, since in pyrite it sets such levels over 1 eV farther apart than GW does (Zhang and Jiang, 2021, Front. Chem. 9, 747972).", "HSE06's band edges were sought on its k-mesh, at points where the ground state's bands lie at or near their edges, and where its own levels pointed to a narrower gap. So a place that symmetry doesn't fix is usually taken from those bands, and is only rough.", "Coordinates of k are in the reciprocal axes of the conventional cell."], "values": {"band_gap_eV": 2.41, "gap_type": "indirect", "valence_top_at": "Γ", "conduction_bottom_at": "near k = (0.5, 0.47, 0.46)", "least_direct_gap_eV": 2.72, "least_direct_gap_at": "near k = (0.5, 0.47, 0.46)", "band_gap_with_spin_orbit_eV": 2.41}, "structure": {"origin_choice": 2, "cell": {"a": 5.452, "c": 11.532}, "sites": [["Cu", "8c", 0, 0, 0], ["Cd", "4b", 0, 0.25, 0.375], ["O", "16h", 0, 0.0279, 0.7609]], "relaxed_in": "r²SCAN", "starting_structure": "a calculated one from the Alexandria database"}, "ground_state": {"method": "r²SCAN", "program": "dft", "energy_above_hull_meV_per_atom": 76, "band_gap_eV": 0.8, "magnetic_order": "none"}, "notes_on_the_results": {"notes": ["Spin–orbit coupling doesn't change the gap in r²SCAN on this structure, and so is taken not to change HSE06's.", "In hindsight, the test on AgO probably shows no error of HSE06's.", "The remaining notes are on the crystal's structure and ground state.", "The crystal lies 76 meV per atom above another structure of this formula, one from the Materials Project in space group I4_1/a."]}, "run_times": {"this_property": ["HSE06 single point with band energies (14 atoms, 5×5×5 k-mesh, bands at 7 k-points): 56 s on 16 vCPUs (AMD EPYC).", "r²SCAN+SOC single point with band energies (14 atoms, 5×5×5 k-mesh, with a search for the band edges over many further k-points): 16 s on 16 vCPUs (AMD EPYC).", "Together these used 19 vCPU-minutes.", "Of these, the runs added for a study of the band edges with spin–orbit coupling (methods run: r²SCAN+SOC) used 4.3 vCPU-minutes.", "A calculation may also rest on runs that weren't added for it."]}}